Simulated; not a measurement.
{"material": "amorphous Co₆₆B₂₂Ti₁₂", "nominal_atomic_percent": {"B": 22.0, "Co": 66.0, "Ti": 12.0}, "how_its_cells_were_made": "The learned potential PET-OMat-S 1.0 cooled 4 melts of about 100 atoms (starting temperature 2700 to 2900 K) at 75 to 81 K/ps, with its pressure corrected to DFT's, to 45% of their starting temperature, and then to 300 K in a few ps. VASP, in r²SCAN at one k-point, with collinear spin from a ferromagnetic start, then relaxed each glass's atoms and volume at 0 K. So fast a quench leaves more disorder than a real glass has, and the composition may really crystallise or unmix.", "cell": "Number 1 of 4. One cell's values scatter about the glass's.", "atoms_in_the_cell": {"B": 22, "Co": 66, "Ti": 12}, "structure": {"method": "A learned potential's quench, relaxed in r²SCAN by VASP.", "cubic_cell_side_angstrom": 10.062, "positions_angstrom": {"B": [[1.8, 7.75, 1.37], [6.85, 4.85, 4.02], [2.42, 3.77, 2.66], [4.02, 3.45, 1.88], [9.33, 6.97, 3.46], [4.68, 8.89, 8.04], [6.69, 3.07, 0.53], [8.47, 6.14, 6.4], [3.22, 0.22, 5.96], [8.78, 1.92, 7.14], [2.08, 7.05, 8.48], [9.12, 2.32, 4.21], [6.06, 5.81, 1.35], [4.58, 2.56, 6.83], [3.41, 6.42, 3.78], [7.01, 2.09, 2.07], [9.3, 5.76, 0.9], [9.99, 8.84, 5.82], [1.26, 3.95, 6.06], [0.22, 0.98, 4.16], [8.37, 2.9, 5.76], [4.45, 7.82, 4.27]], "Co": [[0.23, 2.27, 5.88], [8.86, 8.56, 9.01], [6.32, 8.64, 4.59], [4.0, 7.05, 7.68], [7.89, 8.5, 2.85], [4.45, 0.76, 7.53], [4.46, 8.74, 6.05], [7.93, 5.9, 2.42], [9.73, 7.76, 1.41], [2.61, 9.25, 7.72], [6.39, 0.37, 3.06], [3.36, 8.0, 2.56], [1.39, 6.12, 0.33], [1.92, 5.0, 4.42], [8.38, 8.15, 6.77], [7.52, 5.98, 8.15], [6.17, 7.0, 6.48], [1.34, 0.1, 5.48], [5.93, 2.13, 8.88], [6.74, 2.17, 6.71], [4.24, 10.02, 1.69], [7.25, 4.59, 5.99], [8.38, 2.11, 0.32], [0.63, 2.23, 1.13], [2.22, 1.7, 7.2], [3.24, 4.05, 6.57], [7.69, 6.68, 4.65], [1.18, 8.57, 9.66], [3.73, 2.86, 8.72], [5.15, 1.92, 1.03], [2.82, 1.79, 2.13], [7.66, 7.18, 0.43], [5.25, 10.0, 9.62], [8.84, 1.0, 2.64], [5.55, 6.33, 3.37], [4.99, 4.18, 0.15], [0.04, 6.8, 5.38], [6.52, 8.21, 8.75], [1.51, 3.82, 8.24], [5.38, 0.96, 5.28], [9.92, 8.89, 3.89], [7.92, 0.63, 8.41], [8.64, 3.5, 2.19], [6.46, 9.62, 6.92], [9.52, 4.46, 6.96], [7.17, 2.69, 4.1], [0.02, 2.14, 8.67], [6.1, 4.02, 2.3], [7.95, 3.45, 8.42], [1.78, 5.88, 6.77], [2.36, 3.73, 0.52], [5.42, 6.37, 9.62], [0.62, 4.77, 2.15], [7.53, 4.84, 0.24], [5.28, 3.55, 5.29], [0.07, 0.15, 7.54], [9.89, 4.1, 9.97], [0.74, 7.99, 7.37], [4.83, 2.12, 3.35], [1.25, 6.85, 3.06], [9.9, 0.25, 0.24], [3.17, 5.32, 8.93], [0.81, 2.76, 3.39], [4.18, 6.01, 5.61], [3.71, 9.96, 3.98], [4.08, 4.45, 3.69]], "Ti": [[5.48, 4.6, 7.71], [3.54, 8.12, 9.96], [9.87, 6.25, 8.61], [9.37, 4.64, 4.45], [2.44, 0.96, 9.72], [7.38, 10.01, 0.76], [8.25, 0.39, 5.3], [1.46, 9.83, 2.44], [5.7, 8.04, 1.75], [2.75, 2.26, 4.76], [3.56, 5.74, 1.58], [2.26, 7.96, 5.15]]}}, "density": {"method": "The volume that VASP's r²SCAN gave after the learned potential's quench.", "known_error": "Against 31 measured amorphous metals it was 3% high on average, and its root-mean-square error in a change was 9%.", "g_per_cm3": 7.66}}